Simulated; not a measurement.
{"formula": "Zr5Ru4Cu", "space_group": "P4/mmm", "property": "optical response and colour of a metal", "method": {"name": "r²SCAN", "program": "dft", "known_error": "In our tests on 21 metals, its reflectance near 633 nm missed the measured one by 4 percentage points in the median, but by 19 to 28 in copper, TiN and AuAl₂, and in an earlier test by 38 in VN."}, "notes": ["The spectrum is that of independent particles, without local fields or spin–orbit coupling. The free electrons' damping isn't calculated, but taken as 0.1 eV. The transitions between bands are smeared by 0.1 eV, and their lifetimes, which would smooth peaks and dips, are left out.", "A reflectance is a flat surface's at normal incidence, and the colour is that of its mirror reflection in daylight. They and ε are means over polarisations. The film is free-standing and has that mean ε, and the sunlight is AM1.5G. The sphere is far smaller than the wavelength, and a value for a range is a mean over photon energy. The dip is the lowest clear local minimum from 390 to 750 nm, and its place is only rough.", "The lowest plasmon is taken as the first energy at which ε₁ rises through zero with an ε₂ under 2, or under 5 if that zero is sharp. The strongest peak of energy loss can lie far higher. Over 8 eV ε₁ often grazes zero, so the plasmon can be many eV wide, and another zero could have counted. Its energy hasn't been tested against measurement."], "values": {"unscreened_plasma_energy_of_free_electrons_eV": 3.93, "least_unscreened_plasma_energy_over_polarisations_eV": 2.87, "polarisation_of_plasmon_and_onset": "across c", "lowest_plasmon_eV": 12.51, "interband_onset_eV": null, "reflectance_percent": {"450 nm": 45, "550 nm": 50, "633 nm": 54, "650 nm": 55}, "permittivity_at_633_nm": {"ε1": 1.9, "ε2": 23}, "dip_in_reflectance": {"wavelength_nm": 460, "reflectance_percent": 45}, "interband_ε2": {"0.5 eV": 44, "0.75 eV": 38, "1 eV": 31, "1.25 eV": 33, "1.5 eV": 29, "2 eV": 22, "3 eV": 17, "5 eV": 14}, "colour_CIELAB": {"L*": 77, "a*": 1, "b*": 5, "C*": 5}, "sunlight_absorbed_by_an_opaque_piece_percent": 44, "daylight_through_a_10_nm_film_percent": 23, "width_of_hyperbolic_range_eV": 0.0, "absorption_of_a_small_sphere_in_water_um2_per_um3": {"400 to 700 nm": 12, "700 to 1350 nm": 4.6}, "mean_interband_ε2_from_800_to_2500_nm": 34}, "structure": {"cell": {"a": 3.246, "c": 16.436}, "sites": [["Zr", "1a", 0, 0, 0], ["Zr", "2g", 0, 0, 0.1995], ["Zr", "2g", 0, 0, 0.3992], ["Ru", "2h", 0.5, 0.5, 0.0996], ["Ru", "2h", 0.5, 0.5, 0.2991], ["Cu", "1d", 0.5, 0.5, 0.5]], "relaxed_in": "r²SCAN", "starting_structure": "a calculated one from the Alexandria database"}, "ground_state": {"method": "r²SCAN", "program": "dft", "energy_above_hull_meV_per_atom": 16, "magnetic_order": "none"}, "notes_on_the_results": {"notes": ["The free electrons' plasma energy is 3.93 eV (4.4 across c and 2.9 along c). The plasmon is given for light polarised across c, where the crystal conducts best. That polarisation's ε₁ first rises through zero at 1.05 eV, but with an ε₂ of 26 that is too damped to count as a plasmon. The lowest zero that is sharp, or has little loss, is the plasmon at 12.51 eV.", "Up to 8 eV, the mean ε₂ of the transitions between bands has a local peak of 21 at 3.8 eV. For light polarised across c, the ε₂ of the transitions between bands is already over 1 at 0.3 eV, the lowest energy that is looked at, so no onset is given. A clear window, in which it stays under 1 just above the plasmon, is looked for only where the plasmon lies under 5 eV.", "The absorption of a small sphere of it in water has no strong, clear peak between 0.5 and 5 eV, but rises to 39 μm² per μm³ by 5 eV. The sphere's plasmon needs ε₁ near −3.5 and a small ε₂.", "From 0.49 eV to 1.04 eV, ε₁ is negative for one polarisation and positive for another, and that is the widest of several such stretches. But to count as hyperbolic it has to be larger in size than ε₂ in both, and no such range is 0.05 eV wide. Within that stretch it comes nearest at 0.88 eV, where ε is −9.7 + 30i across c and 13 + 40i along c."]}, "run_times": {"this_property": ["r²SCAN single point with independent-particle optics (10 atoms, 507 k-points, 170 bands, k·p interpolation between the k-points): 2.6 min on 4 vCPUs (AMD EPYC)."]}}